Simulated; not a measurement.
{"series": "Displacing C, bonded to 4 C, in C (diamond structure)", "what_changes": "the kick's direction (indexed in cubic axes)", "about": "These values are gathered from the members' own records, and the series may have further members that aren't given here. A pair of members is compared in the methods that have both. The methods disagree on it if two put it in opposite orders, each by more than any stated margin, and it's otherwise too close to tell if one is within that margin. Signs are counted likewise. A percentage is null where the mean size is within the margin. Agreement between methods doesn't show that they're right.", "quantities": [{"quantity": "the threshold displacement energy for any lasting damage, in eV", "methods_and_checks": ["Molecular dynamics in r²SCAN, in VASP, from rest, in cells of about 140 to 200 atoms. The damage may be among any of the crystal's elements, and not only the struck one. In tetrahedral semiconductors this method passed its check against measurements. It sets r²SCAN's least threshold for a vacancy and an interstitial, over 10 to 16 directions, against one study's least threshold for each atom, as measured by irradiation with electrons: Si in Si, 10.4 against 12.9 eV (−19%, Loferski and Rappaport, Phys. Rev. 111, 432 (1958)); Ge in Ge, 9.52 against 14.5 eV (−34%, Loferski and Rappaport, Phys. Rev. 111, 432 (1958)); C in diamond, 31.1 against 35 eV (−11%, Phys. Rev. B 14, 3690 (1976)); C in SiC (3C), 18 against 21 eV (−14%, Limoge, C. R. Physique 9, 370 (2008)); As in GaAs, 10.4 against 10 eV (+4%, Barry et al., IEEE Trans. Nucl. Sci. 37, 1726 (1990)); P in InP, 10.4 against 8 eV (+30%, Massarani and Bourgoin, Phys. Rev. B 34, 2470 (1986)); Ga in GaN, 23.7 against 19 eV (+25%, IEEE Trans. Nucl. Sci. (2002)). The median error is 19%, against a pass mark of 25%. Of the 13 pairs whose measured values differ by a factor of 1.5 or more, 11 are in the right order, against a mark of 80%, and the error in their log ratios is 32% of those ratios' size, against a mark of 50%. Our rule for an empty site was changed after InP's first results had been seen. That is 7 of the 14 atoms that were planned, and the rest were left out for their cost and their little use in chips. Indium in InP wasn't among them, as its two measurements disagree (3 to 4 eV, and 6.7), but our 10.4 eV is at least 55% over both, and with 6.7 the pairs' order would just miss its mark. Our damage may be among any element and has to last only a picosecond or less, whereas a measurement is put down to one element, and sees only defects that last far longer."], "members": [{"member": "about 3° off [1 0 0], 52° from pointing at a bonded neighbour", "r²SCAN": 31.1, "PBEsol": 31.1}, {"member": "about 3° off [1 1 1], 3° from pointing at a bonded neighbour", "r²SCAN": 34.2}, {"member": "about 3° off [−1 −1 −1], 69° from pointing at a bonded neighbour", "note": "In this direction the damage was watched three times as long as in others, since that of one kick had healed, or seemed to change, after the usual time.", "r²SCAN": 34.2}, {"member": "about 3° off [1 1 0], 37° from pointing at a bonded neighbour", "r²SCAN": 59.0}, {"member": "random direction 1, along [0.69 1 −0.38], 54° from pointing at a bonded neighbour", "r²SCAN": 44.8}, {"member": "random direction 2, along [−1 0.19 0], 47° from pointing at a bonded neighbour", "r²SCAN": 34.2}, {"member": "random direction 3, along [−1 −0.48 0.9], 16° from pointing at a bonded neighbour", "r²SCAN": 53.8}, {"member": "random direction 4, along [−1 −0.52 −0.09], 43° from pointing at a bonded neighbour", "r²SCAN": 37.4}, {"member": "random direction 5, along [−1 −0.32 −0.49], 54° from pointing at a bonded neighbour", "r²SCAN": 41.0}, {"member": "random direction 6, along [−0.04 −0.73 1], 35° from pointing at a bonded neighbour", "r²SCAN": 26.0}]}, {"quantity": "the threshold displacement energy for a vacancy and an interstitial, in eV", "methods_and_checks": ["Molecular dynamics in r²SCAN, in VASP, from rest, in cells of about 140 to 200 atoms. The damage may be among any of the crystal's elements, and not only the struck one. In tetrahedral semiconductors this method passed its check against measurements. It sets r²SCAN's least threshold for a vacancy and an interstitial, over 10 to 16 directions, against one study's least threshold for each atom, as measured by irradiation with electrons: Si in Si, 10.4 against 12.9 eV (−19%, Loferski and Rappaport, Phys. Rev. 111, 432 (1958)); Ge in Ge, 9.52 against 14.5 eV (−34%, Loferski and Rappaport, Phys. Rev. 111, 432 (1958)); C in diamond, 31.1 against 35 eV (−11%, Phys. Rev. B 14, 3690 (1976)); C in SiC (3C), 18 against 21 eV (−14%, Limoge, C. R. Physique 9, 370 (2008)); As in GaAs, 10.4 against 10 eV (+4%, Barry et al., IEEE Trans. Nucl. Sci. 37, 1726 (1990)); P in InP, 10.4 against 8 eV (+30%, Massarani and Bourgoin, Phys. Rev. B 34, 2470 (1986)); Ga in GaN, 23.7 against 19 eV (+25%, IEEE Trans. Nucl. Sci. (2002)). The median error is 19%, against a pass mark of 25%. Of the 13 pairs whose measured values differ by a factor of 1.5 or more, 11 are in the right order, against a mark of 80%, and the error in their log ratios is 32% of those ratios' size, against a mark of 50%. Our rule for an empty site was changed after InP's first results had been seen. That is 7 of the 14 atoms that were planned, and the rest were left out for their cost and their little use in chips. Indium in InP wasn't among them, as its two measurements disagree (3 to 4 eV, and 6.7), but our 10.4 eV is at least 55% over both, and with 6.7 the pairs' order would just miss its mark. Our damage may be among any element and has to last only a picosecond or less, whereas a measurement is put down to one element, and sees only defects that last far longer."], "members": [{"member": "about 3° off [1 0 0], 52° from pointing at a bonded neighbour", "r²SCAN": 31.1}, {"member": "about 3° off [1 1 1], 3° from pointing at a bonded neighbour", "r²SCAN": 34.2}, {"member": "about 3° off [−1 −1 −1], 69° from pointing at a bonded neighbour", "note": "In this direction the damage was watched three times as long as in others, since that of one kick had healed, or seemed to change, after the usual time.", "r²SCAN": 34.2}, {"member": "about 3° off [1 1 0], 37° from pointing at a bonded neighbour", "r²SCAN": 59.0}, {"member": "random direction 1, along [0.69 1 −0.38], 54° from pointing at a bonded neighbour", "r²SCAN": 44.8}, {"member": "random direction 2, along [−1 0.19 0], 47° from pointing at a bonded neighbour", "r²SCAN": 34.2}, {"member": "random direction 3, along [−1 −0.48 0.9], 16° from pointing at a bonded neighbour", "r²SCAN": 53.8}, {"member": "random direction 4, along [−1 −0.52 −0.09], 43° from pointing at a bonded neighbour", "r²SCAN": 41.0}, {"member": "random direction 5, along [−1 −0.32 −0.49], 54° from pointing at a bonded neighbour", "r²SCAN": 41.0}, {"member": "random direction 6, along [−0.04 −0.73 1], 35° from pointing at a bonded neighbour", "r²SCAN": 59.0}]}, {"quantity": "the energy stored in the relaxed damage that the weakest damaging kick leaves, in eV", "methods_and_checks": ["Single points in VASP, without spin, on the damage that r²SCAN's molecular dynamics left, relaxed in r²SCAN. The members' damage may be of different kinds. These energies haven't been checked against measurements."], "members": [{"member": "about 3° off [1 0 0], 52° from pointing at a bonded neighbour", "r²SCAN": 18.74, "PBEsol": 17.92, "RPBE": 18.24, "HSE06": 19.45}, {"member": "about 3° off [1 1 1], 3° from pointing at a bonded neighbour", "r²SCAN": 16.64, "PBEsol": 15.93, "RPBE": 16.25, "HSE06": 17.44}, {"member": "about 3° off [−1 −1 −1], 69° from pointing at a bonded neighbour", "note": "In this direction the damage was watched three times as long as in others, since that of one kick had healed, or seemed to change, after the usual time.", "r²SCAN": 18.85, "PBEsol": 18.01, "RPBE": 18.34, "HSE06": 19.5}, {"member": "about 3° off [1 1 0], 37° from pointing at a bonded neighbour", "r²SCAN": 25.61, "PBEsol": 24.4, "RPBE": 24.89, "HSE06": 26.58}, {"member": "random direction 1, along [0.69 1 −0.38], 54° from pointing at a bonded neighbour", "r²SCAN": 19.0, "PBEsol": 18.15, "RPBE": 18.48, "HSE06": 19.66}, {"member": "random direction 2, along [−1 0.19 0], 47° from pointing at a bonded neighbour", "r²SCAN": 18.77, "PBEsol": 17.88, "RPBE": 18.24, "HSE06": 19.54}, {"member": "random direction 3, along [−1 −0.48 0.9], 16° from pointing at a bonded neighbour", "r²SCAN": 16.55, "PBEsol": 15.77, "RPBE": 16.12, "HSE06": 17.38}, {"member": "random direction 4, along [−1 −0.52 −0.09], 43° from pointing at a bonded neighbour", "r²SCAN": 11.84, "PBEsol": 11.19, "RPBE": 11.4, "HSE06": 11.79}, {"member": "random direction 5, along [−1 −0.32 −0.49], 54° from pointing at a bonded neighbour", "r²SCAN": 20.67, "PBEsol": 19.63, "RPBE": 20.0, "HSE06": 21.4}, {"member": "random direction 6, along [−0.04 −0.73 1], 35° from pointing at a bonded neighbour", "r²SCAN": 7.43, "PBEsol": 7.02, "RPBE": 7.15, "HSE06": 7.44}], "agreement": {"margin": 0.2, "all methods": {"on_each_member's_sign": {"agree": 10, "disagree": 0}, "on_each_pair's_order": {"agree": 39, "disagree": 0, "too_close_to_tell": 6}}, "PBEsol against r²SCAN": {"on_each_member's_sign": {"agree": 10, "disagree": 0}, "on_each_pair's_order": {"agree": 40, "disagree": 0, "too_close_to_tell": 5}, "mean_difference": -0.82, "mean_absolute_difference_as_percent_of_the_mean_size": 4.7, "mean_absolute_difference_in_changes_between_members_as_percent_of_their_mean_size": 4.5}, "RPBE against r²SCAN": {"on_each_member's_sign": {"agree": 10, "disagree": 0}, "on_each_pair's_order": {"agree": 40, "disagree": 0, "too_close_to_tell": 5}, "mean_difference": -0.499, "mean_absolute_difference_as_percent_of_the_mean_size": 2.9, "mean_absolute_difference_in_changes_between_members_as_percent_of_their_mean_size": 2.7}, "HSE06 against r²SCAN": {"on_each_member's_sign": {"agree": 10, "disagree": 0}, "on_each_pair's_order": {"agree": 39, "disagree": 0, "too_close_to_tell": 6}, "mean_difference": 0.608, "mean_absolute_difference_as_percent_of_the_mean_size": 3.5, "mean_absolute_difference_in_changes_between_members_as_percent_of_their_mean_size": 6.6}}}]}